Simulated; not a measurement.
{"formula": "RbTlWCl6", "space_group": "P-31c", "property": "electric field gradients and quadrupole couplings", "method": {"name": "r²SCAN+U+rVV10 (U = 3 eV on W)", "program": "dft", "known_error": "In our tests on 74 crystals, none a known magnet or with a U, 83 quadrupole couplings lay typically 10% from the measured ones, but small ones can be far off, and in four salts with nearly degenerate d orbitals Fe's Mössbauer splittings were mostly 1.6 to 3 times too large."}, "notes": ["The gradients are for atoms at rest. Vzz is the tensor's principal value of largest size. A coupling is the size of eQVzz/h, for the isotope's tabulated quadrupole moment Q (Stone, IAEA, INDC(NDS)-0833, 2021).", "Spin–orbit coupling is left out, which can move the gradients at and beside Tl and W. In our tests it moved some heavy elements' by next to nothing, and Bi's in Bi₂Se₃ by over half.", "We haven't compared a gradient at Tl and W with measurement, so the known error doesn't cover it.", "The gradients are those of the magnetic state, whose order, uneven filling of the orbitals or slight distortion can give a site a gradient or an asymmetry that the structure's symmetry forbids. Where it makes a site's atoms differ, the largest is given. An NQR line leaves out the hyperfine field of that order, which would split it.", "The remaining notes are on the crystal's structure and ground state.", "The magnetic orders were compared without spin–orbit coupling, which is strong on W, and can change which is lowest.", "r²SCAN+U+rVV10 can choose the wrong magnetic order, or give one to a crystal that really has none."], "caution": "The crystal's structure or ground state is in some doubt; see the notes after the results.", "values": {"sites": {"Rb": {"Vzz_1e21_V_per_m2": 2.72, "asymmetry": 0.0, "isotope": "87Rb", "quadrupole_coupling_size_MHz": 8.79, "highest_NQR_line_MHz": 4.4}, "Tl": {"Vzz_1e21_V_per_m2": 6.85, "asymmetry": 0.0}, "W": {"Vzz_1e21_V_per_m2": 31.5, "asymmetry": 0.0}, "Cl": {"Vzz_1e21_V_per_m2": 12.9, "asymmetry": 0.25, "Vzz_axis": "towards a neighbouring W", "isotope": "35Cl", "quadrupole_coupling_size_MHz": 25.5, "highest_NQR_line_MHz": 12.9}}}, "structure": {"cell": {"a": 7.721, "c": 10.814}, "sites": [["Rb", "2c", "1/3", "2/3", 0.25], ["Tl", "2b", 0, 0, 0], ["W", "2d", "2/3", "1/3", 0.25], ["Cl", "12i", 0.0818, 0.4103, 0.622]], "relaxed_in": "r²SCAN+U+rVV10 (U = 3 eV on W)", "starting_structure": "a calculated one from the Alexandria database"}, "ground_state": {"method": "r²SCAN+U+rVV10", "program": "dft", "energy_above_hull_meV_per_atom": 97, "magnetic_order": "antiferromagnetic", "kind_of_order_is_decided_in_this_method": false}, "notes_on_the_results": {"notes": ["By Löwdin's projections, Cl's p orbital along the axis of Vzz holds 1.67 electrons, and the two across it 1.90 each on average. These counts move charge from anions to cations, so they compare only between sites with like neighbours, and to about 0.03 electron. In our tests such counts followed large changes of a gradient, but not always those of about 10%.", "The remaining notes are on the crystal's structure and ground state.", "The magnetic order is undecided, since the lowest states are too close to rank with confidence. The spins lie 7.0 Å or more apart and hardly couple, so they would be paramagnetic at all but the lowest temperatures.", "The gap depends on the order: in r²SCAN+U+rVV10 and on the same k-points, another state, with a net moment of 2.0 μB per formula unit, has a gap that is 0.26 eV narrower.", "The electrons with a U may settle in several states, and this is the lowest that a search found in this cell.", "The gap in r²SCAN+U+rVV10 may be too narrow, but a U on Mo or W can also open a gap in a crystal that is really a metal."]}, "run_times": {"this_property": ["r²SCAN+U+rVV10 single point with electric field gradients (18 atoms, 81 k-points, spin-polarised): 66 s on 16 vCPUs (Intel Xeon).", "r²SCAN+U+rVV10 single point (18 atoms, 81 k-points, spin-polarised): 70 s on 16 vCPUs (Intel Xeon).", "Together these used 36 vCPU-minutes."]}}